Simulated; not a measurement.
{"material": "5 layers of MoS₂, stacked as AbA BcB CaC AbA BaB", "series": ["5 layers of MoS₂: the stacking changes"], "method": "Plane-wave PAW DFT in VASP, with static nuclei and a dipole correction, for a free-standing stack. It's relaxed in r²SCAN+rVV10 at 380 eV and 12×12 k-points, and again in each of rev-vdW-DF2, optB86b-vdW and LDA, on that method's own lattice. The lattice is the lone layer's. HSE06-D3(BJ) gives single points on the r²SCAN+rVV10 structures, at 350 eV and 6×6 k-points. Levels are generalised Kohn–Sham ones, on the mesh and the lines of symmetry, or for HSE06 on its mesh and at the main method's edges and valleys. Spin–orbit coupling is left out unless it's named, and starts with spin were tried in r²SCAN+rVV10. Each layer's type of structure is assumed, and it may never have been made in that form. The stacking is chosen, and keeps its threefold symmetry. It needn't be the lowest. The FFT grids are set by hand, so that compared runs share them, and VASP warns wherever one is under its accurate size.", "definitions": "A stacking's letters are its planes' sites from the bottom, with capitals for the anions and a space between layers. Two layers are parallel if the sites run the same way from the first plane of each to its second. The binding energy is against the layers alone on the same lattice, per area of one interface, and a spacing is between the facing planes of atoms. The potential's step is the electrostatic potential in the vacuum above less that below, and so is positive where the dipole points up. An electron's vacuum level is that much higher below than above. The polarisation is the dipole per area, which is ε₀ times the step. The moved electrons are those that cross the middle of a gap as the layers are put together.", "known_errors": ["Against measurements, r²SCAN+rVV10's mean absolute error, as a share of their mean, is 16% for the steps of BN's and four dichalcogenides' parallel stacks of 2 to 6 layers (chiefly Wang et al., arXiv:2108.07659, and Cao et al., arXiv:2407.20303; 14 values, mostly too low; 18% in changes between like cases, with 13 of 16 the right way; mark met); 0.3% for hexagonal layers' lattice constants, against their bulk crystals' (11 values, mostly too high; 2.2% in changes between like cases, with 53 of 53 the right way; mark met); 1.6% for the distances between layers' middles, against their bulk crystals' (13 values, mostly too high; 3.4% in changes between like cases, with 67 of 67 the right way; mark met). The marks are our own, and were set beforehand.", "r²SCAN+rVV10's steps are 10% off measured ones in bilayers and 20% in thicker stacks, for BN and dichalcogenides. It puts MoS₂'s above those of WS₂, MoSe₂ and WSe₂, where the one study of all four puts it lowest.", "The LDA has no long-range dispersion. Its binding energies in an early sample of bilayers differ from r²SCAN+rVV10's by 34% (144 cases, mostly below, and 50% at worst).", "Band edges and gaps weren't checked against measurements. These methods' gaps, HSE06's included, are usually under a free layer's quasiparticle gap."], "layers": [{"layer": "MoS₂", "structure": "trigonal prismatic (H)", "r²SCAN+rVV10": {"own_lattice_constant_A": 3.171, "strain_percent": 0.0, "size_of_its_own_step_V": 0.0}}], "each_layer_against_the_one_below": ["parallel", "parallel", "parallel", "antiparallel"], "lattice_constant_A": {"r²SCAN+rVV10": 3.171, "rev-vdW-DF2": 3.163, "optB86b-vdW": 3.161, "LDA": 3.12}, "binding_energy_meV_per_A2": {"r²SCAN+rVV10": 22.19, "LDA": 12.67}, "spacings_from_the_bottom_A": {"r²SCAN+rVV10": [3.1, 3.091, 3.091, 3.118], "rev-vdW-DF2": [3.018, 3.016, 3.016, 3.041], "optB86b-vdW": [3.034, 3.034, 3.034, 3.059], "LDA": [2.893, 2.896, 2.896, 2.925]}, "potential's_step_mV": {"r²SCAN+rVV10": -168.8, "rev-vdW-DF2": -189.3, "optB86b-vdW": -178.9, "LDA": -249.7, "HSE06-D3(BJ)": -154.6}, "methods_agree_on_its_sign": "yes", "polarisation_pC_per_m": {"r²SCAN+rVV10": -1.495, "rev-vdW-DF2": -1.676, "optB86b-vdW": -1.584, "LDA": -2.211, "HSE06-D3(BJ)": -1.369}, "rise_of_the_mean_potential_at_the_atoms_from_each_layer_to_the_next_mV": {"r²SCAN+rVV10": [-47.0, -56.3, -57.0, -8.7], "rev-vdW-DF2": [-52.8, -63.0, -63.4, -10.3], "rev-vdW-DF2 with spin–orbit coupling": [-52.8, -62.9, -63.3, -10.3], "optB86b-vdW": [-50.5, -59.6, -59.8, -9.2], "LDA": [-68.4, -83.0, -83.3, -15.4], "HSE06": [-43.4, -51.7, -52.2, -7.5]}, "electrons_moved_up_across_each_gap_1e12_per_cm2": {"r²SCAN+rVV10": [1.69, 1.77, 1.78, 0.05]}, "gap_eV": {"r²SCAN+rVV10": 1.011, "rev-vdW-DF2": 0.911, "rev-vdW-DF2 with spin–orbit coupling": 0.884, "optB86b-vdW": 0.947, "LDA": 0.76, "HSE06": 1.43}, "valence_and_conduction_edges_against_the_vacuum_above_eV": {"r²SCAN+rVV10": [-5.563, -4.551], "rev-vdW-DF2": [-5.578, -4.667], "rev-vdW-DF2 with spin–orbit coupling": [-5.575, -4.691], "optB86b-vdW": [-5.548, -4.602], "LDA": [-5.481, -4.721], "HSE06": [-5.798, -4.368]}, "their_places": {"r²SCAN+rVV10": ["Γ, with 1%, 12%, 35%, 41% and 11% on the layers from the bottom", "K, with 100%, 0%, 0%, 0% and 0% on the layers from the bottom"], "rev-vdW-DF2 with spin–orbit coupling": ["Γ, with 1%, 10%, 35%, 43% and 11% on the layers from the bottom", "0.56 of the way from Γ to K, with 30%, 39%, 22%, 7% and 2% on the layers from the bottom"], "HSE06": ["Γ, with 2%, 13%, 36%, 39% and 10% on the layers from the bottom", "K, with 100%, 0%, 0%, 0% and 0% on the layers from the bottom"]}, "r²SCAN+rVV10_structure": {"cell_A": [[2.7463, -1.5856, 0.0], [2.7463, 1.5856, 0.0], [0.0, 0.0, 43.0]], "fractional_positions": {"S": "0.0000 0.0000 0.1747; 0.0000 0.0000 0.2472; 0.3333 0.3333 0.3193; 0.3333 0.3333 0.3918; 0.6667 0.6667 0.4637; 0.6667 0.6667 0.5362; 0.0000 0.0000 0.6080; 0.0000 0.0000 0.6805; 0.3333 0.3333 0.7531; 0.3333 0.3333 0.8256", "Mo": "0.3333 0.3333 0.2110; 0.6667 0.6667 0.3555; 0.0000 0.0000 0.4999; 0.3333 0.3333 0.6443; 0.0000 0.0000 0.7893"}}, "run_times": ["r²SCAN+rVV10 relaxation in VASP, 3 runs (3 atoms): 91 to 119 s each on 8 vCPUs (AMD EPYC).", "r²SCAN+rVV10 relaxation in VASP (15 atoms): 690 s on 16 vCPUs (Intel Xeon).", "r²SCAN+rVV10 single point and bands in VASP (15 atoms): 520 s on 32 vCPUs (AMD EPYC).", "rev-vdW-DF2 relaxation in VASP, 3 runs (3 to 15 atoms): 71 to 773 s each on 8 vCPUs (AMD EPYC).", "rev-vdW-DF2 single point and bands in VASP (15 atoms): 214 s on 16 vCPUs (Intel Xeon).", "rev-vdW-DF2 single point and bands with spin–orbit coupling in VASP (15 atoms): 950 s on 32 vCPUs (AMD EPYC).", "optB86b-vdW relaxation in VASP, 3 runs (3 to 15 atoms): 59 to 597 s each on 8 vCPUs (AMD EPYC).", "optB86b-vdW single point and bands in VASP (15 atoms): 197 s on 16 vCPUs (AMD EPYC).", "LDA relaxation in VASP, 3 runs (3 to 15 atoms): 29 to 602 s each on 8 vCPUs (AMD EPYC).", "LDA single point and bands in VASP (15 atoms): 235 s on 16 vCPUs (AMD EPYC).", "r²SCAN+rVV10 single points with spin in VASP (15 atoms): 1,173 s on 16 vCPUs (AMD EPYC).", "r²SCAN+rVV10 single points of the layers, together and alone, in VASP (15 atoms): 669 s on 16 vCPUs (AMD EPYC).", "HSE06-D3(BJ) single point in VASP (15 atoms): 1,070 s on 32 vCPUs (AMD EPYC)."]}